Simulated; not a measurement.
{"formula": "CuPdF4", "space_group": "P2_1/c", "property": "Bader charges", "method": {"name": "r²SCAN+U (U = 3 eV on Cu), with Bader's analysis of the density", "program": "our DFT code", "known_error": "In our tests on over 100 crystals, our DFT code's and VASP's mean charges of an element differed by 0.01 e in the median, and by about 0.3 e at most, in perchlorates, where our DFT code's match a calculation with all the electrons."}, "notes": ["A Bader charge is not an oxidation state: in a salt it's usually smaller, and in an alloy it also counts how the atoms share the space.", "Our own script averages the atoms' charges, and gives any maximum of the density on a bond between two like atoms of a non-metal or metalloid to those atoms.", "The remaining notes are on the crystal's structure and ground state.", "In our tests on five chlorides and bromides, the gap in r²SCAN with a U was up to 1.5 eV too narrow. We have tested no fluoride, whose gap may be several eV too narrow.", "r²SCAN+U can choose the wrong magnetic order, or give one to a crystal that really has none.", "Where Cu is beyond divalent, the gap and the moments can be false: r²SCAN with a U gave both to LaCuO₃, whose films are paramagnetic metals (Wang et al., arXiv:2504.07369, 2025)."], "caution": "The crystal's structure or ground state is in some doubt; see the notes after the results.", "values": {"mean_charges_e": {"Cu": 1.42, "Pd": 1.21, "F": -0.66}, "mean_basin_volumes_Å3": {"Cu": 10.3, "Pd": 16.1, "F": 12.9}}, "structure": {"cell": {"a": 5.32, "b": 4.408, "c": 6.897, "beta": 105.41}, "sites": [["Cu", "2a", 0, 0, 0], ["Pd", "2d", 0.5, 0, 0.5], ["F", "4e", 0.1465, 0.1791, 0.3741], ["F", "4e", 0.3356, 0.6604, 0.606]], "relaxed_in": "r²SCAN+U (U = 3 eV on Cu)", "starting_structure": "a calculated one from the Open Quantum Materials Database"}, "ground_state": {"method": "r²SCAN+U", "program": "our DFT code", "energy_above_hull_meV_per_atom": 67, "magnetic_order": "ferromagnetic", "kind_of_order_is_decided_in_this_method": false}, "notes_on_the_results": {"notes": ["The remaining notes are on the crystal's structure and ground state.", "The magnetic order is undecided, since the lowest states are too close to rank with confidence.", "The gap depends on the order: in r²SCAN+U and on the same k-points, another state, with opposed spins and no net moment, has a gap that is 0.22 eV wider."]}, "run_times": {"this_property": ["Our DFT code, r²SCAN+U single point with Bader charges (12 atoms, 288 k-points, spin-polarised): 35 s on 16 vCPUs (AMD EPYC)."]}}